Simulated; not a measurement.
{"formula": "CsSbSe2", "space_group": "P2_1/c", "property": "an insulator's quasiparticle gap, as photoemission measures it", "method": {"name": "G₀W₀, starting from the crystal as relaxed in r²SCAN+rVV10", "program": "dft", "settings": {"start": "HSE06"}, "as_run": ["G₀W₀ from HSE06, by the DFT code, on the structure that r²SCAN+rVV10 relaxed in the DFT code, with the screening's full dependence on frequency and without spin–orbit coupling or phonons."], "by_quantity": ["band gap, least direct gap: G₀W₀ from HSE06"], "in_general": "One step of many-body perturbation theory corrects a starting functional's band edges for screened exchange and correlation. Excitons, phonons and spin–orbit coupling, which usually lower absorption edges, are left out. Started from r²SCAN it averaged 0.1 eV above 24 simple solids' measured gaps, and started from HSE06 0.3, scattering by 0.2. From r²SCAN, shallow filled d levels left gaps too narrow, by 1.4 eV in CuCl and 0.5 in ZnO, probably partly because our basis is incomplete. The DFT code calculates the quasiparticle levels. Our own scripts extrapolate them in plane waves and k-points, interpolate the corrections onto the crystal's denser bands, and for heavy atoms may estimate spin–orbit coupling from its effect in r²SCAN."}, "notes": ["G₀W₀ from HSE06, by the DFT code, on the structure that r²SCAN+rVV10 relaxed in the DFT code, with the screening's full dependence on frequency and without spin–orbit coupling or phonons."], "caution": "Some of these results are doubtful; see the notes after them.", "structure": {"cell": {"a": 7.569, "b": 10.193, "c": 7.477, "beta": 102.74}, "sites": [["Cs", "4e", 0.1655, 0.5614, 0.2881], ["Sb", "4e", 0.4096, 0.1692, 0.369], ["Se", "4e", 0.1725, 0.2477, 0.5453], ["Se", "4e", 0.3233, 0.5699, 0.7964]], "relaxed_in": "r²SCAN+rVV10", "starting_structure": "a measured one from the Crystallography Open Database"}, "values": {"band_gap_by_G₀W₀_from_HSE06_in_eV": 2.52, "least_direct_gap_by_G₀W₀_from_HSE06_in_eV": 2.77, "excess_of_the_least_direct_gap_over_the_band_gap_by_G₀W₀_from_HSE06_in_eV": 0.25}, "notes_on_the_results": {"notes": ["Band gap by G₀W₀: 2.52 eV, indirect, from a point near k = (0.01, 0, 0.37) to the zone-boundary point k = (0.5, 0, 0). The least direct gap is 2.77 eV, at the zone-boundary point k = (0.5, 0, 0). Here k is in the reciprocal axes of the conventional cell.", "In HSE06, G₀W₀'s two edge states lie 1.93 eV apart. With bare exact exchange in place of HSE06's exchange and correlation they would lie 7.1 eV apart, so screening takes back 4.5 eV. The quasiparticles' weights Z are 0.77 at the top and 0.80 at the bottom.", "Convergence: 8 k-points, with the screening and the empty bands cut off at 100 eV, give an unconverged 2.44 eV. Extrapolating the mesh, from 4 and 8 points, changes that by +0.01 eV. Extrapolating the basis, by runs with harder PAW files and cutoffs of up to 260 eV on a coarser mesh, from r²SCAN, and by a remainder that is fitted to higher cutoffs in small cells, changes it by +0.07 eV. An edge lies between the mesh's points, where the correction is interpolated. The numerical error is about ±0.06 eV, mostly from the basis.", "Spin–orbit coupling narrows r²SCAN's gap by 0.02 eV."], "on_the_method": {"caveats": ["An edge lies between the mesh's points, where the correction is interpolated. The numerical error is about ±0.06 eV, mostly from the basis."], "uncertainty_of_the_calculation": {"band gap": "0.06 eV"}}}, "run_times": {"this_calculation": ["G₀W₀@HSE06 quasiparticle energies with their ground state, 2 runs (16 atoms, 1,390 bands, 100 eV screening cutoff): 65 s (4 k-points) and 1.9 min (8 k-points) on 16 vCPUs (Intel Xeon).", "G₀W₀@r²SCAN quasiparticle energies with their ground state, 2 runs (16 atoms, 2 k-points): 48 s (1,390 bands, 100 eV screening cutoff) and 2.2 min (1,499 bands, 105 eV screening cutoff) on 4 vCPUs (AMD EPYC).", "G₀W₀@r²SCAN quasiparticle energies with their ground state (16 atoms, 2 k-points, 2,832 bands, 165 eV screening cutoff): 1.9 min on 16 vCPUs (AMD EPYC).", "G₀W₀@r²SCAN quasiparticle energies with their ground state (16 atoms, 2 k-points, 5,481 bands, 260 eV screening cutoff): 3.9 min on 60 vCPUs (AMD EPYC).", "r²SCAN+rVV10 single point with band energies (16 atoms, 16 k-points, bands at 2 k-points): 9 s on 4 vCPUs (AMD EPYC).", "r²SCAN single point (16 atoms, 16 k-points): 9 s on 4 vCPUs (AMD EPYC).", "r²SCAN single point (16 atoms, 72 k-points): 17 s on 16 vCPUs (Intel Xeon).", "r²SCAN single point with band energies, 2 runs (16 atoms, 16 k-points): 11 s (bands at 28 k-points) and 14 s (bands at 71 k-points) on 16 vCPUs (AMD EPYC).", "r²SCAN single point with band energies (16 atoms, 16 k-points, bands at 1 k-point): 9 s on 4 vCPUs (AMD EPYC).", "r²SCAN+SOC single point with band energies (16 atoms, 16 k-points, with a search for the band edges over many further k-points): 23 s on 16 vCPUs (AMD EPYC).", "Together these used 5.7 vCPU-hours."]}}